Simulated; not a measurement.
{"stack_from_the_bottom_up": "W(110) | Ni2Al3(11-20)", "subject": "The electrical resistance and the adhesion of a clean, sharp join of two conductors, as at the floor of a via in a chip's wiring.", "series": ["Sharp joins with W(110) (what changes is the other conductor, and with it the match of the lattices)", "Sharp joins with Ni2Al3(11-20) (what changes is the other conductor, and with it the match of the lattices)"], "method": {"structure": "Plane-wave PAW r²SCAN in our DFT code, at 0 K, with a smooth cutoff centred on 480 eV and no spin–orbit coupling. The slab has 95 atoms and 66 Å², with vacuum beyond it and a dipole correction. Its crystals share one plane lattice, at which each bulk was relaxed along the normal. Each lead's outer planes keep that bulk's spacing, and the upper ones move as one block. The rest was relaxed with 12 k-points in the plane and 0.2 eV of Gaussian smearing, without spin.", "search": "The learned potentials PET-MAD-XS and PET-MAD proposed forms, in 360 relaxations and short anneals. Those varied each crystal's translation and twin, and the number of each lead's atoms at its face (by whole formula units), which come from or go to its bulk. 2 of 2 independent searches ended within 0.01 J/m² of PET-MAD's lowest. r²SCAN relaxed 6 forms, and the lowest that kept both leads' crystals whole is given. The faces, their terminations and orientation, and the repeat were chosen, and not searched. The interfaces were kept sharp, so mixing and reaction weren't tried.", "resistance": "Landauer transmission at zero bias between two semi-infinite perfect crystals, from plane-wave PAW DFT in our DFT code, in r²SCAN, PBEsol, LAK (the meta-GGA of Lebeda, Aschebrock and Kümmel) and PBEsol+SOC (with spin–orbit coupling), all on one structure. The junction's potential comes from a slab of 190 atoms, with about 15 Å or more of each crystal, k-points that span 38 Å or more, a Gaussian smearing of 0.1 eV and no search for lower electronic states. Each crystal's potential comes from a bulk run of its own. The plane waves fade out smoothly around 480 eV in r²SCAN, 360 eV in PBEsol, 570 eV in LAK and 360 eV in PBEsol+SOC. The conductance per area, G, is averaged over the electrons' energies at 300 K, with the atoms at rest, and is summed over 704 inequivalent k-points in r²SCAN, which the program refined. With G₁ and G₂ the perfect crystals' ballistic conductances, the specific resistance is 1/G − (1/G₁ + 1/G₂)/2, a formula that takes the arriving electrons' directions to be randomised. 1 fΩ m² is 10⁻¹⁵ Ω m².", "adhesion": "The work of adhesion parts two materials. A bare lead is left with a perfect, pure face, for which any atoms come from or go to its bulk. Each half keeps the stack's plane lattice, and was shaken and relaxed by r²SCAN, with no search for reconstructions. The energies are single points with 26 k-points and 0.15 eV of smearing, extrapolated to none, each with a search for lower electronic states, which tries other magnetic orders in r²SCAN only. PBEsol and RPBE use r²SCAN's structures, scaled evenly to their own mean volume of the two leads."}, "checks_and_errors": {"resistance": "This method missed its lab check. On sharp joins of 27 pairs of elemental metals, the main method differed from the resistances measured in cold, mostly sputtered multilayers by a factor of 1.8 on average, with 16 too high, and several off by over threefold. A magnet counted by a quarter of the sum of its two spins' resistances. Without the 4 pairs that mix most in those samples the mean factor was 1.6. Where two pairs' measurements differ by over 75%, it ordered them rightly 83% of the time. Through a layer of h-BN it was many orders of magnitude under the one measurement, whose transferred sheet may not have been in clean contact. We found no usable measurement for a conducting liner, a residue or a compound's join. As a second code, SIESTA with TBtrans repeated 88 of our smaller junctions in PBEsol, on the same structures and by the same formula. Of those, 53 had a liner or residue, and 81 were drawn at random. It gave no result on 2 more. It hadn't finished 2 more. Our DFT code's whole resistance differed from SIESTA's by a median 1.9%, and by at most 17%.", "adhesion": "Works of adhesion missed our lab check, on 12 similar pairs, nearly all with Cu. Clean cells at 0 K differed from the measurements, most of which were made hot, by 99% of their size on average (10 too high).", "our_tests_of_these_stacks": "In 12 stacks, longer leads with refined k-points moved the resistance by under 4%, but by 9% through graphene. In eight, denser k-points moved the work by under 1%. Relaxing 4 Å more of each lead moved the work by up to 3%, and the resistance by up to 4% in six joins and by 5, 9 and 21% through three crystalline films. In 12 joins drawn at random, a search of twice the effort from another seed found a form over 0.01 J/m² lower once, by 0.02 J/m². Another orientation can change both values far more. ", "limits": "A real join is often rough, mixed or contaminated. A small repeat has no widely spaced misfit dislocations, and fixes the crystals' orientation and strain."}, "layers_in_r²SCAN": {"lower W": {"crystal": "bcc", "surface_cells": 9, "principal_strains_in_the_plane_percent": [1.6, 1.2], "strain_along_the_normal_percent": -1.1}, "upper Ni2Al3": {"crystal": "D513", "surface_cells": 2, "principal_strains_in_the_plane_percent": [-1.2, -1.6], "strain_along_the_normal_percent": 0.8, "least_angle_between_its_closest_rows_and_those_of_the_crystal_below_deg": 12}, "atoms_added_to_the_lower_and_the_upper_lead's_perfect_face": [0, 0]}, "resistance": {"by_method": {"r²SCAN": {"specific_resistance_fOhm_m2": 3.12, "conductance_per_fOhm_m2": 0.2159, "perfect_crystal's_ballistic_conductance_per_fOhm_m2": {"lower W": 0.775, "upper Ni2Al3": 0.575}, "percent_of_channels_reflected": {"lower W": 72.1, "upper Ni2Al3": 62.4}, "percent_that_must_reflect_for_want_of_a_channel_at_the_same_wavevector_of_this_cell": {"lower W": 28.0, "upper Ni2Al3": 3.0}, "program's_estimate_of_the_k_sum's_error_in_the_conductance_percent": 0.8}, "PBEsol": {"specific_resistance_fOhm_m2": 2.82, "conductance_per_fOhm_m2": 0.2359, "perfect_crystal's_ballistic_conductance_per_fOhm_m2": {"lower W": 0.853, "upper Ni2Al3": 0.602}, "percent_of_channels_reflected": {"lower W": 72.3, "upper Ni2Al3": 60.8}, "percent_that_must_reflect_for_want_of_a_channel_at_the_same_wavevector_of_this_cell": {"lower W": 31.0, "upper Ni2Al3": 2.0}, "program's_estimate_of_the_k_sum's_error_in_the_conductance_percent": 0.9}, "LAK": {"specific_resistance_fOhm_m2": 3.48, "conductance_per_fOhm_m2": 0.1966, "perfect_crystal's_ballistic_conductance_per_fOhm_m2": {"lower W": 0.71, "upper Ni2Al3": 0.557}, "percent_of_channels_reflected": {"lower W": 72.3, "upper Ni2Al3": 64.7}, "percent_that_must_reflect_for_want_of_a_channel_at_the_same_wavevector_of_this_cell": {"lower W": 26.0, "upper Ni2Al3": 5.0}, "change_in_the_resistance_on_every_other_k_point_percent": -0.4}, "PBEsol+SOC": {"specific_resistance_fOhm_m2": 3.22, "conductance_per_fOhm_m2": 0.2098, "perfect_crystal's_ballistic_conductance_per_fOhm_m2": {"lower W": 0.706, "upper Ni2Al3": 0.6}, "percent_of_channels_reflected": {"lower W": 70.3, "upper Ni2Al3": 65.0}, "percent_that_must_reflect_for_want_of_a_channel_at_the_same_wavevector_of_this_cell": {"lower W": 20.0, "upper Ni2Al3": 6.0}, "change_in_the_resistance_on_every_other_k_point_percent": -2.7}}, "range_across_methods_as_percent_of_their_mean": 20.9, "what_it_adds_to_a_via_of_10_by_10_nm_in_r²SCAN_ohm": 31.2, "specific_resistance_if_the_join_scattered_every_electron_at_random_from_r²SCAN's_leads_fOhm_m2": 1.52}, "adhesion": {"lower W | upper Ni2Al3": {"work_of_adhesion_J_m2": {"r²SCAN": 3.95, "PBEsol": 4.09, "RPBE": 3.35}, "work_functions_of_the_parted_faces_in_r²SCAN_eV": {"lower half": 4.77, "upper half": 4.83}}}, "other_low_forms": [{"r²SCAN_energy_over_the_given_form_J_m2": 0.007, "r²SCAN_specific_resistance_fOhm_m2": 3.47}], "with_copper_for_comparison": {"Cu(111) | W(110)": {"specific_resistance_fOhm_m2": {"r²SCAN": 3.02, "PBEsol": 2.52, "LAK": 4.1, "PBEsol+SOC": 2.96}, "work_of_adhesion_J_m2": {"r²SCAN": 3.84, "PBEsol": 4.06, "RPBE": 3.1}}, "Cu(111) | Ni2Al3(11-20)": {"specific_resistance_fOhm_m2": {"r²SCAN": 0.755, "PBEsol": 0.704, "LAK": 0.793}, "work_of_adhesion_J_m2": {"r²SCAN": 2.99, "PBEsol": 3.12, "RPBE": 2.28}}}, "bonds_and_charges_in_r²SCAN": {"lower W | upper Ni2Al3": {"spacing_of_the_two_first_layers_A": 2.25, "their_ranges_of_heights_A": [0.09, 0.15], "pairs_of_the_two_materials": {"W-Al": {"shortest_A": 2.61, "within_3.19_A": {"per_nm2": 24.3, "mean_A": 2.81}}, "W-Ni": {"shortest_A": 2.52, "within_3.3_A": {"per_nm2": 18.3, "mean_A": 2.82}}}, "atoms_at_the_interface": {"lower W": {"W": {"atoms": 9, "mean_bader_charge_e": -0.22}}, "upper Ni2Al3": {"Al": {"atoms": 6, "mean_bader_charge_e": 1.72}, "Ni": {"atoms": 4, "mean_bader_charge_e": -1.97}}}}, "the leads' deeper relaxed planes": {"lower W": {"W": {"atoms": 18, "mean_bader_charge_e": 0.01}}, "upper Ni2Al3": {"Al": {"atoms": 12, "mean_bader_charge_e": 1.88}, "Ni": {"atoms": 8, "mean_bader_charge_e": -2.89}}}, "net_bader_charge_e_per_nm2": {"lower W": -2.8, "upper Ni2Al3": 2.8}}, "structure": {"about": "The relaxed slab. Its first 18 atoms and its next 20 are perfect crystal, which the lower and the upper lead continue.", "cell_A": [[8.3541, 0.0, 0.0], [-2.8148, 7.8655, 0.0], [0.0, 0.0, 33.0]], "atoms_A": [["W", 3.693, 5.244, 8.715], ["W", 5.569, 0.0, 8.715], ["W", 4.631, 2.622, 8.715], ["W", -1.877, 5.244, 8.715], ["W", 0.0, 0.0, 8.715], ["W", -0.938, 2.622, 8.715], ["W", 0.908, 5.244, 8.715], ["W", 2.785, 0.0, 8.715], ["W", 1.846, 2.622, 8.715], ["W", 4.616, 6.555, 6.5], ["W", 6.493, 1.311, 6.5], ["W", 5.554, 3.933, 6.5], ["W", -0.953, 6.555, 6.5], ["W", 0.923, 1.311, 6.5], ["W", -0.015, 3.933, 6.5], ["W", 1.831, 6.555, 6.5], ["W", 3.708, 1.311, 6.5], ["W", 2.77, 3.933, 6.5], ["Al", 3.557, 0.973, 23.669], ["Al", 6.326, 4.906, 23.669], ["Al", 3.498, 4.824, 23.669], ["Al", 0.729, 0.891, 23.669], ["Al", 0.801, 4.987, 23.669], ["Al", 6.385, 1.054, 23.669], ["Ni", 2.097, 2.861, 23.669], ["Ni", 4.867, 6.793, 23.669], ["Ni", 2.202, 6.95, 23.669], ["Ni", -0.568, 3.018, 23.669], ["Al", 3.534, 6.872, 25.688], ["Al", 0.765, 2.939, 25.688], ["Al", 6.29, 2.858, 25.688], ["Al", 0.706, 6.791, 25.688], ["Al", 3.593, 3.02, 25.688], ["Al", -1.992, 6.953, 25.688], ["Ni", 4.889, 0.894, 25.688], ["Ni", -0.695, 4.827, 25.688], ["Ni", 4.994, 4.984, 25.688], ["Ni", 2.224, 1.051, 25.688], ["W", 0.877, 1.287, 15.383], ["W", -0.019, 3.913, 15.304], ["W", -0.887, 6.552, 15.378], ["W", 3.678, 1.345, 15.335], ["W", 2.784, 4.009, 15.388], ["W", 1.872, 6.613, 15.319], ["W", 6.464, 1.259, 15.355], ["W", 5.549, 3.928, 15.345], ["W", 4.668, 6.544, 15.302], ["W", 1.839, 2.624, 13.16], ["W", 0.907, 5.243, 13.143], ["W", 2.781, 0.012, 13.152], ["W", 4.623, 2.623, 13.15], ["W", 3.693, 5.234, 13.147], ["W", 5.577, 0.004, 13.144], ["W", -0.943, 2.613, 13.146], ["W", -1.869, 5.238, 13.147], ["W", 0.016, 0.001, 13.147], ["W", 2.768, 3.931, 10.94], ["W", 1.831, 6.555, 10.936], ["W", 3.71, 1.311, 10.94], ["W", 5.555, 3.935, 10.938], ["W", 4.617, 6.555, 10.933], ["W", 6.496, 1.312, 10.936], ["W", -0.016, 3.934, 10.935], ["W", -0.952, 6.556, 10.938], ["W", 0.926, 1.315, 10.938], ["Al", 3.384, 6.756, 17.597], ["Al", 0.98, 3.096, 17.578], ["Al", 6.532, 2.746, 17.59], ["Al", 0.632, 6.771, 17.691], ["Al", 3.769, 2.954, 17.674], ["Al", -2.227, 7.141, 17.595], ["Ni", 4.89, 0.836, 17.562], ["Ni", -0.812, 4.908, 17.554], ["Ni", 4.97, 4.986, 17.563], ["Ni", 2.262, 1.031, 17.542], ["Al", 6.298, 4.892, 19.618], ["Al", 3.561, 0.957, 19.636], ["Al", 0.732, 0.923, 19.641], ["Al", 3.497, 4.814, 19.66], ["Al", 6.38, 1.038, 19.622], ["Al", 0.773, 4.993, 19.68], ["Ni", 4.842, 6.792, 19.615], ["Ni", 2.134, 2.858, 19.636], ["Ni", -0.541, 3.037, 19.606], ["Ni", 2.178, 6.928, 19.653], ["Al", 0.77, 2.946, 21.655], ["Al", 3.531, 6.865, 21.66], ["Al", 0.696, 6.797, 21.672], ["Al", 6.298, 2.857, 21.639], ["Al", -1.996, 6.952, 21.641], ["Al", 3.605, 3.013, 21.659], ["Ni", -0.7, 4.828, 21.656], ["Ni", 4.899, 0.895, 21.652], ["Ni", 2.218, 1.051, 21.655], ["Ni", 4.994, 4.984, 21.655]]}, "run_times": ["r²SCAN relaxation of a bulk crystal, in our DFT code, 2 runs (1 to 5 atoms): 6 to 31 s each on 16 vCPUs (AMD EPYC).", "r²SCAN relaxation of the bulk crystals on their common plane lattice, in our DFT code (5 atoms): 81 s on 16 vCPUs (Intel Xeon 6975P-C).", "search for the stack's forms with the learned potentials PET-MAD-XS and PET-MAD, 2 runs (95 atoms): 398 to 435 s each on 16 vCPUs (AMD EPYC).", "r²SCAN relaxation of the stack, in our DFT code, 6 runs (95 atoms): 175 to 1,334 s each on 16 vCPUs (AMD EPYC, Intel Xeon).", "r²SCAN single point, in our DFT code, 4 runs (45 to 95 atoms): 597 to 1,938 s each on 16 vCPUs (Intel Xeon).", "r²SCAN relaxation of one of the parted halves, in our DFT code, 2 runs (45 to 50 atoms): 48 to 69 s each on 16 vCPUs (AMD EPYC).", "PBEsol relaxation of a bulk crystal, in our DFT code, 2 runs (1 to 5 atoms): 9 to 36 s each on 16 vCPUs (AMD EPYC, Intel Xeon).", "PBEsol single point, in our DFT code, 3 runs (45 to 95 atoms): 103 to 865 s each on 16 vCPUs (AMD EPYC, Intel Xeon).", "RPBE relaxation of a bulk crystal, in our DFT code, 2 runs (1 to 5 atoms): 6 to 56 s each on 16 vCPUs (AMD EPYC, Intel Xeon).", "RPBE single point, in our DFT code, 3 runs (45 to 95 atoms): 138 to 482 s each on 16 vCPUs (AMD EPYC, Intel Xeon).", "r²SCAN transmission in our DFT code, 4 runs (190 atoms): 1,054 to 5,236 s each on 32 vCPUs (AMD EPYC, AMD EPYC 9755, Intel Xeon).", "PBEsol transmission in our DFT code, 2 runs (190 atoms): 2,101 to 3,956 s each on 32 vCPUs (AMD EPYC, Intel Xeon).", "LAK transmission in our DFT code (190 atoms): 1,722 s on 32 vCPUs (AMD EPYC).", "PBEsol+SOC transmission in our DFT code (190 atoms): 296 s on one H100."]}